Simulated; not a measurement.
{"title": "The residual resistivity of W2N (fcc metal with ordered N in half of its octahedral holes) with Cl on sites of N, 6.2 for each 100 of all its sites, which is 19% of its N sites", "composition, at.%": {"W": 66.7, "N": 27.1, "Cl": 6.2}, "the perfect crystal": "W2N (fcc metal with ordered N in half of its octahedral holes), I4_1/amd (141)", "series": ["The residual resistivity of W2N (fcc metal with ordered N in half of its octahedral holes) with Cl on sites of N", "The residual resistivity of W2N (fcc metal with ordered N in half of its octahedral holes) with defects, about 6 for each 100 of all the crystal's sites", "The residual resistivity of nitrides with Cl on sites of N, about 6 for each 100 of all the crystal's sites"], "method": "The Kubo–Greenwood formula, summed by our own script on the levels and velocities of plane-wave PAW DFT in VASP 6.6.1, in r²SCAN, PBEsol and LDA, all on structures that PBEsol relaxed at 520 eV on 2×2×2 k-points. Each method has one self-consistent run on each cell, on 8 other inequivalent k-points, at 400 eV, with a Gaussian smearing of 0.1 eV and the PBE PAW datasets N, Cl and W. The runs have no spin, and no moments were tried. A periodic cell conducts perfectly by itself, so each one's conductivity, as a mean over directions, was summed with an added scattering rate η of 0.1 to 0.5 eV (a Lorentzian's half width), and fitted to 1/(ρ + aη) + cη. The result is the cells' mean ρ, and the extrapolation is our own. The atoms are at rest, so it leaves out phonons, as well as grain boundaries, surfaces, spin–orbit coupling and localisation beyond the cell.", "structures found by": "Three supercells of different shapes each had 128 W and 64 N sites. In each, 12 random N atoms were replaced by Cl. Each cell was shaken and relaxed on the learned potential PET-MAD, and PBEsol then relaxed its atoms and its cell. The disorder is frozen in, and wasn't annealed. We didn't calculate whether the crystal would hold so much, or would hold it in this form, so a real film may instead have other defects, clusters or a second phase.", "our tests": "We compared about 680 of our results with about 3 defects for each 100 sites, in PBEsol, with the dilute limit by another method and program, which they needn't match exactly. In hosts with ample carriers, about 530 defects with no spin gave a median of 0.99 times that limit, with four fifths between 0.78 and 1.22 times, and all between 0.3 and 2.5. Another 70 weak scatterers, whose limit is under 5 µΩ·cm, gave 0.8 to 2.3 times, and 34 that were run with spin 0.2 to 1.9. In semimetals and other hosts with few carriers, 46 gave 0.1 to 3.3 times. That leaves out the cases that we call unresolved and ten whose guests lay in another place, and no larger amount was compared. The functionals share these errors, so their spread is no bound on them.", "lab check": "This method narrowly passed its lab check on crystals. r²SCAN (or PBEsol, for three with moments) was off by a factor of 1.32 on average, where our limit for passing is 1.35, against the measured residual resistivities of 21 crystals with 2 to 26% of vacancies or solutes. It gave 0.6 to 1.3 times the measured value, but 3.5 times for one nitride whose perfect crystal is unstable. It put in the right order all ten pairs that differ only in amount, and whose measured values differ by over 20%. None had interstitials or exchanged atoms, and none was of NiAl, TiN, Ru, Mo, Rh or Ir.", "doubts": ["Some of these results are doubtful; see the notes after them."], "results": {"r²SCAN": {"the residual resistivity, in µΩ·cm": 150, "the same from each cell alone, µΩ·cm": [139, 154, 156], "the same from η of 0.2 to 0.6 eV, µΩ·cm": 149, "the same for the perfect crystal, which should give zero, µΩ·cm": 2.6, "states at the Fermi level, per eV and atom": 0.46, "the perfect crystal's states there": 0.56}, "PBEsol": {"the residual resistivity, in µΩ·cm": 142, "the same from each cell alone, µΩ·cm": [133, 147, 146], "the same from η of 0.2 to 0.6 eV, µΩ·cm": 141, "the same for the perfect crystal, which should give zero, µΩ·cm": 2.8, "states at the Fermi level, per eV and atom": 0.5, "the perfect crystal's states there": 0.6}, "LDA": {"the residual resistivity, in µΩ·cm": 141, "the same from each cell alone, µΩ·cm": [132, 146, 145], "the same from η of 0.2 to 0.6 eV, µΩ·cm": 140, "the same for the perfect crystal, which should give zero, µΩ·cm": 2.8, "states at the Fermi level, per eV and atom": 0.5, "the perfect crystal's states there": 0.6}}, "the methods' range, as % of their mean": 6, "the resistivity over the number of defects for each 100 of all the sites, µΩ·cm": {"r²SCAN": 24, "PBEsol": 23, "LDA": 23}, "each element's rough share of the states at the Fermi level within the atoms' spheres, in r²SCAN, %": {"W": 94, "N": 5, "Cl": 1}, "the relaxed cells, in PBEsol": {"density, g/cm³": 16.7, "the perfect crystal's density, g/cm³": 17.8, "swelling over the perfect crystal with as many sites, % by volume (unsure by 0.5 points or more)": 7.4, "the largest principal strain of any cell against the perfect crystal, at equal volumes, % (unsure by up to 2 points)": 5.8, "rms move of the atoms from their sites, Å": 0.38, "shortest and typical distance from an atom of the first element to the nearest of the second, Å": {"Cl–Cl": [2.55, 3.62], "Cl–N": [2.48, 2.69], "Cl–W": [2.27, 2.32], "N–N": [2.6, 2.78], "N–W": [1.95, 2.06], "W–W": [2.45, 2.67]}}, "the first cell": {"vectors, Å": [[-6.695, -10.643, -4.321], [10.792, -6.361, -3.776], [2.534, -6.358, 12.375]], "atoms, Å": [["N", 2.16, -14.89, -3.9], ["N", 2.14, -12.76, -2.05], ["N", 2.22, -17.09, 6.57], ["N", 4.28, -14.99, 2.11], ["N", 6.49, -14.83, -3.81], ["N", 6.45, -12.8, -1.82], ["N", 7.0, -19.11, 4.54], ["N", -4.61, -12.77, 0.09], ["N", 6.45, -17.09, -1.53], ["N", -2.15, -10.6, -3.94], ["N", -2.31, -8.51, -2.14], ["N", -2.02, -14.98, 4.12], ["N", -1.97, -12.88, 6.2], ["N", -0.07, -10.74, 2.13], ["N", 2.16, -10.47, -4.03], ["N", 2.21, -14.91, 3.9], ["N", 4.36, -12.73, 0.06], ["N", 4.32, -10.67, 1.96], ["N", 6.5, -10.49, -3.9], ["N", 6.54, -8.41, -2.08], ["N", 6.71, -14.94, 4.22], ["N", 6.62, -12.66, 6.06], ["N", 8.64, -12.82, 0.19], ["N", 8.52, -10.69, 2.02], ["N", -1.98, -10.69, 3.99], ["N", 8.66, -14.96, 2.23], ["N", 0.45, -8.18, 0.0], ["N", 0.5, -12.77, 8.38], ["N", 0.34, -10.56, 10.3], ["N", 2.26, -10.65, 4.0], ["N", 2.21, -8.5, 5.92], ["N", 4.44, -8.48, 0.21], ["N", 4.64, -6.39, 2.15], ["N", 4.57, -12.67, 8.21], ["N", 2.26, -4.09, -1.6], ["N", 6.62, -10.8, 3.89], ["N", 6.33, -8.3, 6.04], ["N", 8.74, -8.53, 0.11], ["N", 2.0, -16.97, -2.2], ["N", 6.58, -4.19, -1.68], ["N", 0.12, -4.28, 0.06], ["N", 0.27, -2.02, 2.24], ["N", 0.22, -8.54, 8.33], ["N", 10.8, -12.81, 6.17], ["N", 2.03, -6.43, 4.13], ["N", 1.8, -4.17, 6.28], ["N", 4.45, -4.22, 0.13], ["N", -2.08, -12.73, -2.05], ["N", 4.37, -8.39, 7.77], ["N", 0.02, -14.81, 2.14], ["N", -6.36, -10.7, -4.23], ["N", 4.28, -14.9, -5.81], ["Cl", 2.58, -19.17, 4.42], ["Cl", 4.44, -17.12, 0.52], ["Cl", 6.36, -17.04, 6.33], ["Cl", -0.37, -12.5, 0.02], ["Cl", 2.03, -8.32, -2.32], ["Cl", 2.41, -12.87, 6.78], ["Cl", 0.31, -6.38, 1.9], ["Cl", 9.41, -12.44, 8.44], ["Cl", 11.08, -10.63, 4.95], ["Cl", 3.99, -19.14, 2.06], ["Cl", -2.47, -17.14, 5.62], ["Cl", 6.37, -6.48, 4.09], ["W", 2.11, -14.84, -1.79], ["W", 4.26, -14.9, -3.72], ["W", 4.23, -14.85, -0.07], ["W", 2.18, -14.83, 1.77], ["W", 0.04, -12.79, -5.63], ["W", 4.99, -19.16, 4.68], ["W", 2.14, -12.57, -4.14], ["W", 0.03, -12.77, -2.35], ["W", 4.72, -17.04, 2.9], ["W", 6.76, -17.17, 0.62], ["W", 7.05, -17.0, 4.05], ["W", 4.1, -16.88, 5.87], ["W", 6.47, -15.06, -1.71], ["W", -2.23, -8.48, 0.05], ["W", -2.18, -8.6, 3.87], ["W", 6.45, -14.93, 2.14], ["W", 4.51, -12.88, -5.66], ["W", -1.76, -12.74, 8.37], ["W", 6.48, -12.68, -3.92], ["W", 4.29, -12.72, -2.05], ["W", -4.27, -12.79, 2.21], ["W", -2.61, -12.96, -0.01], ["W", -2.09, -12.8, 4.0], ["W", 6.77, -19.26, 2.41], ["W", -2.26, -10.67, -1.79], ["W", -0.03, -10.56, -3.79], ["W", 0.23, -10.26, -0.02], ["W", -2.19, -10.71, 1.84], ["W", -1.81, -14.94, 6.34], ["W", 0.06, -14.88, 4.28], ["W", 0.2, -14.88, 8.08], ["W", -4.34, -8.52, -2.17], ["W", 0.2, -12.78, 2.36], ["W", 2.33, -12.72, 0.11], ["W", 2.17, -12.83, 4.0], ["W", 0.12, -12.81, 6.19], ["W", 2.15, -10.7, -1.89], ["W", 4.31, -10.45, -3.73], ["W", 4.29, -10.56, -0.16], ["W", 2.24, -10.71, 1.9], ["W", 2.2, -15.07, 6.06], ["W", 4.38, -14.73, 4.27], ["W", 4.6, -14.83, 7.71], ["W", -0.31, -8.59, -1.98], ["W", 4.4, -12.84, 2.19], ["W", 6.53, -12.88, 0.26], ["W", 6.47, -12.82, 3.96], ["W", 4.57, -12.57, 5.99], ["W", 6.51, -10.67, -1.82], ["W", 8.7, -10.65, -3.71], ["W", 8.6, -10.68, -0.08], ["W", 6.46, -10.72, 1.8], ["W", 6.84, -14.71, 6.33], ["W", 8.95, -14.98, 4.39], ["W", 6.26, -8.44, -4.22], ["W", 4.51, -8.29, -1.96], ["W", 8.68, -12.88, 2.31], ["W", -0.05, -6.56, 4.31], ["W", 10.76, -12.82, 4.09], ["W", 8.77, -12.73, 6.12], ["W", -1.8, -10.7, 6.16], ["W", 0.16, -10.69, 4.24], ["W", 0.26, -10.68, 8.11], ["W", 9.07, -16.98, 6.38], ["W", -0.13, -8.72, 2.07], ["W", 2.41, -8.52, 0.46], ["W", 2.11, -8.52, 3.79], ["W", 0.15, -8.55, 6.09], ["W", -2.33, -6.35, -1.88], ["W", 2.59, -12.51, 9.02], ["W", -0.13, -6.28, -0.46], ["W", 8.5, -12.85, -1.94], ["W", 2.35, -10.58, 6.14], ["W", 4.33, -10.75, 4.08], ["W", 4.46, -10.46, 8.11], ["W", 2.61, -10.23, 10.29], ["W", 4.47, -8.5, 2.36], ["W", 6.51, -8.55, 0.08], ["W", 6.61, -8.8, 3.95], ["W", 4.32, -8.58, 5.72], ["W", 2.51, -6.0, -1.98], ["W", 6.66, -12.75, 8.3], ["W", 4.43, -6.25, -0.02], ["W", 2.62, -6.26, 2.13], ["W", 6.5, -10.52, 6.06], ["W", 8.71, -10.7, 4.14], ["W", 8.2, -10.45, 7.87], ["W", 4.44, -4.1, -2.09], ["W", 8.61, -8.54, 2.21], ["W", 10.87, -8.4, 0.55], ["W", 3.82, -19.22, -0.48], ["W", 8.35, -8.44, 6.01], ["W", 6.64, -6.26, -1.58], ["W", 9.08, -6.37, -3.24], ["W", 8.79, -6.37, -0.01], ["W", 6.64, -6.51, 1.76], ["W", 4.64, -21.21, 3.08], ["W", -4.05, -14.77, 3.96], ["W", 6.95, -21.34, 4.45], ["W", 2.12, -14.82, -6.05], ["W", 0.05, -4.02, 2.19], ["W", 2.29, -4.18, 0.49], ["W", 2.11, -4.25, 4.13], ["W", 10.58, -10.75, 2.02], ["W", 11.18, -14.79, 6.73], ["W", 2.29, -8.57, 8.12], ["W", 0.1, -2.13, 0.1], ["W", 8.55, -8.57, -1.94], ["W", 2.04, -6.2, 6.24], ["W", 4.1, -6.15, 4.32], ["W", 4.25, -6.33, 7.61], ["W", 1.96, -6.3, 10.52], ["W", 4.59, -4.2, 2.3], ["W", 0.04, -14.89, -3.93], ["W", -0.04, -14.81, -0.09], ["W", -2.08, -14.75, 1.92], ["W", 5.06, -8.52, 10.77], ["W", 6.38, -8.38, 8.29], ["W", -2.29, -12.81, -4.16], ["W", -4.34, -12.75, -2.1], ["W", 0.11, -16.86, 2.17], ["W", 2.06, -16.99, -0.06], ["W", 1.87, -16.95, 3.88], ["W", 0.24, -17.09, 6.23], ["W", 4.52, -16.98, -5.78], ["W", -4.22, -10.63, -3.9], ["W", -4.42, -10.61, 0.02], ["W", 4.03, -16.99, -2.11]]}, "notes_on_the_results": {"doubts": ["In our other runs this crystal has imaginary harmonic phonons in PBEsol, though those hadn't converged with their meshes, and the perfect supercell's atoms moved little here. ", "In the relaxation up to 11% of a cell's atoms on sites moved by over 0.6 Å, so the lattice has partly rebuilt itself, and the name says only how it began.", "A cell changed its shape by 6%, which a film's surroundings might not allow.", "A relaxation stopped early, with forces of up to 0.50 eV/Å and pressures of up to 0.1 GPa."]}, "run_times": ["relaxations with the learned potential PET-MAD, and not DFT, 4 runs (192 atoms): 22 to 144 s each on 4 vCPUs (AMD EPYC, Intel Xeon).", "PBEsol relaxation, in VASP, 12 runs (192 atoms): 2,531 to 7,232 s each on 32 vCPUs (AMD EPYC, Intel Xeon).", "r²SCAN single point with optical matrix elements, in VASP, 6 runs (192 atoms): 1,267 to 2,719 s each on 32 vCPUs (AMD EPYC).", "PBEsol single point with optical matrix elements, in VASP, 6 runs (192 atoms): 1,005 to 2,313 s each on 32 vCPUs (AMD EPYC, Intel Xeon).", "LDA single point with optical matrix elements, in VASP, 6 runs (192 atoms): 734 to 2,717 s each on 32 vCPUs (AMD EPYC, Intel Xeon)."]}